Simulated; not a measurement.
{"formula": "LaZnAsO", "space_group": "P4/nmm", "property": "band gap", "method": {"name": "HSE06, without phonons or spin–orbit coupling, but for the values that name the coupling", "program": "dft", "known_error": "In our tests on 150 semiconductors to which it gave 1 to 4 eV, HSE06 missed the measured gap by 0.3 eV on average, and was up to about 1 eV too narrow in ionic ones."}, "notes": ["The change that spin–orbit coupling makes to the gap is from HSE06 made self-consistent with it.", "In our tests on 16 gaps under 4 eV, HSE06 with the coupling was 0.2 eV narrower than measured on average, and it can be 1 eV narrower in an ionic crystal."], "values": {"band_gap_eV": 1.31, "gap_type": "direct", "valence_top_at": "Γ", "conduction_bottom_at": "Γ", "least_direct_gap_eV": 1.31, "band_gap_with_spin_orbit_eV": 1.19, "least_direct_gap_with_spin_orbit_eV": 1.19}, "measured": ["Measured: band gap 1.5 eV (tetragonal ZrCuSiAs-type, quoted from earlier work).", "Measured: optical gap 1.5 eV (direct allowed; weak absorption tail below 3 eV, assigned with bulk data and calculations, optical absorption)."], "structure": {"origin_choice": 2, "cell": {"a": 4.09, "c": 9.109}, "sites": [["La", "2c", 0.25, 0.25, 0.3662], ["Zn", "2a", 0.75, 0.25, 0], ["As", "2c", 0.25, 0.25, 0.8314], ["O", "2b", 0.75, 0.25, 0.5]], "relaxed_in": "r²SCAN", "starting_structure": "a calculated one from the Materials Project"}, "ground_state": {"method": "r²SCAN", "program": "dft", "energy_above_hull_meV_per_atom": 0, "band_gap_eV": 0.88, "magnetic_order": "none"}, "run_times": {"this_property": ["HSE06 single point with band energies (8 atoms, 147 k-points, bands at 3 k-points): 61 s on 16 vCPUs (AMD EPYC).", "r²SCAN+SOC single point with band energies (8 atoms, 72 k-points, with a search for the band edges): 34 s on 16 vCPUs (AMD EPYC).", "HSE06+SOC single point (8 atoms, 147 k-points): 7.6 min on 16 vCPUs (Intel Xeon).", "Together these used 2.4 vCPU-hours."]}}